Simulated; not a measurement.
{"formula": "AgCu2SiSe4", "space_group": "I-42m", "property": "optical response and colour of a metal", "method": {"name": "r²SCAN", "program": "dft", "known_error": "In our tests on 21 metals, its reflectance near 633 nm missed the measured one by 4 percentage points in the median, but by 19 to 28 in copper, TiN and AuAl₂, and in an earlier test by 38 in VN."}, "notes": ["The spectrum is that of independent particles, without local fields or spin–orbit coupling. The free electrons' damping isn't calculated, but taken as 0.1 eV. The transitions between bands are smeared by 0.1 eV, and their lifetimes, which would smooth peaks and dips, are left out.", "A reflectance is a flat surface's at normal incidence, and the colour is that of its mirror reflection in daylight. They and ε are means over polarisations. The film is free-standing and has that mean ε, and the sunlight is AM1.5G. The sphere is far smaller than the wavelength, and a value for a range is a mean over photon energy.", "r²SCAN puts the filled d bands of Cu too high, so any transitions from them begin too low, in a true metal by some tenths of an eV.", "The lowest plasmon is taken as the first energy at which ε₁ rises through zero with an ε₂ under 2, or under 5 if that zero is sharp. The strongest peak of energy loss can lie far higher. Over 8 eV ε₁ often grazes zero, so the plasmon can be many eV wide, and another zero could have counted. Its energy hasn't been tested against measurement."], "caution": "The crystal's structure or ground state is in some doubt; see the notes after the results.", "values": {"unscreened_plasma_energy_of_free_electrons_eV": 2.37, "least_unscreened_plasma_energy_over_polarisations_eV": 2.21, "polarisation_of_plasmon_and_onset": "across c", "lowest_plasmon_eV": 16.03, "interband_onset_eV": null, "reflectance_percent": {"450 nm": 25, "550 nm": 18, "633 nm": 13, "650 nm": 12}, "permittivity_at_633_nm": {"ε1": 4.5, "ε2": 0.52}, "interband_ε2": {"0.5 eV": 21, "0.75 eV": 7.5, "1 eV": 5.6, "1.25 eV": 2.0, "1.5 eV": 1.3, "2 eV": 0.43, "3 eV": 2.7, "5 eV": 7.9}, "colour_CIELAB": {"L*": 49, "a*": -4, "b*": -13, "C*": 13}, "sunlight_absorbed_by_an_opaque_piece_percent": 72, "daylight_through_a_10_nm_film_percent": 88, "width_of_hyperbolic_range_eV": 0.0, "absorption_of_a_small_sphere_in_water_um2_per_um3": {"400 to 700 nm": 3.2, "700 to 1350 nm": 16}, "mean_interband_ε2_from_800_to_2500_nm": 5.8}, "structure": {"cell": {"a": 5.75, "c": 10.584}, "sites": [["Ag", "2a", 0, 0, 0], ["Cu", "4d", 0, 0.5, 0.25], ["Si", "2b", 0, 0, 0.5], ["Se", "8i", 0.2261, 0.2261, 0.3697]], "relaxed_in": "r²SCAN", "starting_structure": "a calculated one from the Alexandria database"}, "ground_state": {"method": "r²SCAN", "program": "dft", "energy_above_hull_meV_per_atom": 10, "magnetic_order": "none", "kind_of_order_is_decided_in_this_method": false}, "notes_on_the_results": {"notes": ["The free electrons' plasma energy is 2.37 eV (2.5 across c and 2.2 along c). The plasmon is given for light polarised across c, where the crystal conducts best. That polarisation's ε₁ first rises through zero at 1.33 eV, but with an ε₂ of 2.1 that is too damped to count as a plasmon. With such a loss a zero counts only if its width is under a fifth of its energy, and this one's width is 0.29 eV, which depends on the assumed damping. The lowest zero that is sharp, or has little loss, is the plasmon at 16.03 eV. By axis, the lowest plasmons are: none under 8 eV (a zero at 1.33 eV is too damped) across c and 1.36 eV along c.", "Up to 8 eV, the mean ε₂ of the transitions between bands has a local peak of 9.9 at 4.2 eV. For light polarised across c, the ε₂ of the transitions between bands is already over 1 at 0.3 eV, the lowest energy that is looked at, so no onset is given. But it falls under 1 higher up. Counting only energies below 5 eV, it stays there longest from 1.63 eV, and that stretch ends at 2.55 eV. A clear window, in which it stays under 1 just above the plasmon, is looked for only where the plasmon lies under 5 eV.", "Between 0.5 and 5 eV, a small sphere of it in water absorbs with its most prominent peak at 1.20 eV, where its cross-section for each volume is 39 μm² per μm³ and ε is −2.6 + 2.2i for the polarisation that absorbs most. The sphere's plasmon needs ε₁ near −3.5 and a small ε₂.", "From 7.80 eV to 7.96 eV, ε₁ is negative for one polarisation and positive for another, and that is the widest of several such stretches. But to count as hyperbolic it has to be larger in size than ε₂ in both, and no such range is 0.05 eV wide. Within that stretch it comes nearest at 7.88 eV, where ε is −0.22 + 6.1i across c and 0.25 + 6.8i along c.", "The remaining notes are on the crystal's structure and ground state.", "The magnetic order is undecided, since the lowest states are too close to rank with confidence."]}, "run_times": {"this_property": ["r²SCAN single point with independent-particle optics (8 atoms, 392 k-points, 196-point k-mesh for the optics, 113 bands, k·p interpolation between the k-points): 52 s on 4 vCPUs (AMD EPYC)."]}}